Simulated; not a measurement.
{"formula": "LaHfTaO6", "space_group": "P-31c", "property": "electronic permittivity and Born charges", "method": {"name": "HSE06 perturbation theory, with the ions held, on the structure from r²SCAN", "program": "dft", "known_error": "In our tests of HSE06 on 19 crystals without moments, the electronic permittivity was typically 2% from the measured one, and at worst 35% too low."}, "notes": ["The indices and the reflectance, at normal incidence, hold well below the gap and above the vibrations, and the polarisability is by Clausius and Mossotti's relation. A single permittivity is a mean over directions, and the single index and the reflectance follow from the mean electronic permittivity. The principal indices are listed lowest first, and the birefringence is their spread.", "Tensors have x along a and y in the plane of a and b, and a Born tensor is that of the atom at its site's listed position, with a row for each direction of the field.", "The structure's stability wasn't tested in HSE06.", "The values leave out spin–orbit coupling.", "The remaining notes are on the crystal's structure and ground state.", "In a wide-gap oxide of Ti, V, Nb, Ta, Mo or W, the gap in r²SCAN is typically 0 to 15% below the measured edge of absorption, by our tests."], "structure": {"cell": {"a": 5.393, "c": 10.236}, "sites": [["La", "2b", 0, 0, 0], ["Hf", "2c", "1/3", "2/3", 0.25], ["Ta", "2d", "2/3", "1/3", 0.25], ["O", "12i", 0.0122, 0.3745, 0.6424]], "relaxed_in": "r²SCAN", "starting_structure": "a calculated one from the Alexandria database"}, "values": {"electronic_permittivity": 3.86, "refractive_index": 1.97, "principal_refractive_indices": [1.869, 2.012, 2.012], "birefringence": 0.143, "reflectance_below_the_gap": 0.106, "electronic_polarisability_Å3_per_formula_unit": 15.0, "electronic_permittivity_tensor": [[4.05, 0, 0], [0, 4.05, 0], [0, 0, 3.49]], "born_charges_e": [{"site": "La", "mean": 4.57, "tensor": [[4.32, -0.18, 0], [0.18, 4.32, 0], [0, 0, 5.07]]}, {"site": "Hf", "mean": 4.82, "tensor": [[5.64, 0, 0], [0, 5.64, 0], [0, 0, 3.19]]}, {"site": "Ta", "mean": 6.17, "tensor": [[6.89, 0, 0], [0, 6.89, 0], [0, 0, 4.72]]}, {"site": "O", "mean": -2.59, "tensor": [[-2.93, -0.62, 0.29], [-0.58, -2.69, -1.06], [0.28, -1.02, -2.16]]}]}, "ground_state": {"method": "r²SCAN", "program": "dft", "energy_above_hull_meV_per_atom": 49, "magnetic_order": "none"}, "run_times": {"this_property": ["HSE06 single point (18 atoms, 12 k-points): 22 s on 16 vCPUs (Intel Xeon).", "HSE06 DFPT permittivity and Born charges with their ground state (18 atoms, 12 k-points, further k-points of its own for the field's response): 77 s on 16 vCPUs (Intel Xeon).", "Together these used 26 vCPU-minutes."]}}